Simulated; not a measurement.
{"formula": "TiFe2Pd8", "space_group": "C2/m", "property": "band gap", "method": {"name": "HSE06, without phonons or spin–orbit coupling", "program": "dft", "known_error": "In our tests HSE06 closed several narrow gaps, of up to 0.3 eV, and an optical one of 0.75 eV. A zero can also be false where the real crystal has a lower symmetry."}, "notes": ["The remaining notes are on the crystal's structure and ground state.", "r²SCAN puts the magnetic metals Cr, Fe and Co too low in energy beside many of their compounds, so one that has been made can seem unstable, most of all where that element is among its competing phases.", "r²SCAN can give a metal moments that are too large, or that the real one lacks, and can choose the wrong order."], "structure": {"cell": {"a": 13.747, "b": 3.946, "c": 6.174, "beta": 107.3}, "sites": [["Ti", "2a", 0, 0, 0], ["Fe", "4i", 0.2779, 0, 0.3511], ["Pd", "4i", 0.1014, 0, 0.4562], ["Pd", "4i", 0.18, 0, 0.9191], ["Pd", "4i", 0.3572, 0, 0.8048], ["Pd", "4i", 0.4569, 0, 0.2683]], "relaxed_in": "r²SCAN", "starting_structure": "a calculated one from the Alexandria database"}, "values": {"band_gap_eV": 0.0}, "ground_state": {"method": "r²SCAN", "program": "dft", "energy_above_hull_meV_per_atom": 36, "band_gap_eV": 0.0, "magnetic_order": "ferromagnetic"}, "notes_on_the_results": {"notes": ["Neither spin has a gap at the Fermi level in HSE06."]}, "run_times": {"this_property": ["HSE06 single point with band energies (11 atoms, 135 k-points, bands at 16 k-points, spin-polarised): 2.2 min on 16 vCPUs (AMD EPYC).", "HSE06 single point (11 atoms, 135 k-points, spin-polarised): 2.4 min on 16 vCPUs (AMD EPYC).", "Together these used 74 vCPU-minutes."]}}